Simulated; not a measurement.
{"formula": "C18H16MnN5O4", "space_group": "P-1", "property": "magnetocrystalline anisotropy and orbital moments", "method": {"name": "r²SCAN with spin–orbit coupling, in the projected form, by second variation", "program": "dft", "known_error": "Our tests hardly cover such a crystal, and so don't give its error. r²SCAN has no unique form for spins that can tilt. On 60 random magnets with small cells, in the DFT code but with older PAW data and coarser k-meshes, the spin–orbit part in its multicollinear form, which we trust less, differed from the projected form's by a median of 21%, and had the other sign for 6. In the projected form, second variation came within 10% of self-consistent runs for 56 of the 58 of those that had both."}, "notes": ["None of the insulators with first-row d³ or high-spin d⁵ ions that we set against measurement had a measured anisotropy over 0.3 meV per magnetic atom. Where the calculated one was larger, PBE and r²SCAN have differed by as much as a factor of two or three.", "The anisotropy is for 0 K, and includes the dipolar energy. We haven't tested the orbital moments against measurements.", "The remaining notes are on the crystal's structure and ground state.", "r²SCAN makes azides too stable beside N₂. So an azide can seem stable though the real one would release energy by giving off N₂.", "Without a U, the gap in r²SCAN+rVV10 of a compound with moments on an open d shell can be several times too narrow.", "r²SCAN+rVV10 can choose the wrong magnetic order, or give one to a crystal that really has none."], "caution": "Some of these results are doubtful; see the notes after them.", "structure": {"cell": {"a": 6.226, "b": 6.582, "c": 11.727, "alpha": 79.23, "beta": 82.77, "gamma": 60.38}, "sites": [["Mn", "1a", 0, 0, 0], ["C", "2i", 0.018, 0.9569, 0.7533], ["C", "2i", 0.1428, 0.0946, 0.7168], ["C", "2i", 0.1814, 0.158, 0.5979], ["C", "2i", 0.1542, 0.2525, 0.1407], ["C", "2i", 0.1719, 0.2484, 0.2702], ["C", "2i", 0.2376, 0.1567, 0.801], ["C", "2i", 0.3122, 0.2789, 0.5611], ["C", "2i", 0.3731, 0.2776, 0.761], ["C", "2i", 0.4093, 0.3366, 0.6436], ["O", "2i", 0.0394, 0.1233, 0.3283], ["O", "2i", 0.2124, 0.1025, 0.9133], ["N", "1e", 0.5, 0.5, 0], ["N", "2i", 0.0421, 0.1018, 0.1408], ["N", "2i", 0.3266, 0.6272, 0.0529], ["H", "2i", 0.0358, 0.4293, 0.0964], ["H", "2i", 0.1077, 0.1093, 0.5351], ["H", "2i", 0.0795, 0.4223, 0.2972], ["H", "2i", 0.3409, 0.3257, 0.4692], ["H", "2i", 0.3333, 0.1805, 0.0942], ["H", "2i", 0.36, 0.1476, 0.3002], ["H", "2i", 0.4513, 0.319, 0.8252], ["H", "2i", 0.5155, 0.4285, 0.6155]], "relaxed_in": "r²SCAN+rVV10", "starting_structure": "a measured one from the Crystallography Open Database"}, "values": {"anisotropy_constant_MJ_per_m3": 0.23, "anisotropy_energy_meV_per_magnetic_atom": 0.59, "easy_axis": "[−0.93 1 −0.13]", "hard_axis": "[2 1 −1]", "direction_is_clear_of_the_known_error": null, "orbital_moments_μB": {"spins along [−0.93 1 −0.13]": {"Mn": -0.018}, "spins along [0.48 0.90 1]": {"Mn": -0.002}}}, "ground_state": {"method": "r²SCAN+rVV10", "program": "dft", "energy_above_hull_meV_per_atom": 254, "magnetic_order": "antiferromagnetic"}, "notes_on_the_results": {"notes": ["In the calculated order, spins are opposed in all of the Mn–Mn pairs at 6.23 Å and in all at 6.45 Å. The real crystal's pattern can be another.", "These values may be far off, even in sign, since it is an insulator whose Mn has 4 of one spin's d orbitals, and none of the other's, over 80% full.", "Spin–orbit coupling is added to the collinear state by second variation. In r²SCAN the spin moments within atomic spheres are Mn ±3.15 μB. Without spin–orbit coupling, and on a rough k-mesh, the gap is about 1.8 eV.", "The easiest direction comes out as [−0.93 1 −0.13]. Spins along [0.48 0.90 1] cost 0.59 meV per magnetic atom more, and along [2 1 −1], the hardest, 0.69. The barrier between the first two is K = 0.229 MJ/m³.", "In meV per magnetic atom, the energy along [0.48 0.90 1] less that along [−0.93 1 −0.13] is made of +0.60 from spin–orbit coupling in second variation and −0.01 from the dipolar fields between the atoms (without a sample's shape). Half the change in each element's spin–orbit energy is Mn +0.61, C +0.00, O −0.01, N +0.00, H +0.00. That splits what two elements cause together equally between them, and would add up to the first part if second order were exact.", "Orbital moments are means over a site's atoms, projected on orthogonalised (Löwdin) atomic orbitals, in second variation, and positive where parallel to the atom's spin.", "The dipolar part is summed over the spin density of the run without spin–orbit coupling. It leaves out each atom's field on itself, taking an atom to be all the points that lie nearest to it. With touching spheres as the atoms, it would be +0.01 meV per magnetic atom, in place of −0.01.", "In its projected form, r²SCAN sees the spin density only along the direction that is being tested, so a tilt of the spins away from that direction has no exchange field.", "The finest k-mesh has 144 points, with a smearing of 0.05 eV. The directions are compared by their free energies at that smearing. The PAW data and the cutoff, of 594 eV, are the defaults of the DFT code.", "The remaining notes are on the crystal's structure and ground state.", "Its volume ends 6% smaller than in the measured structure from which it began. The calculation leaves out thermal and zero-point expansion."]}, "run_times": {"this_property": ["r²SCAN single point (88 atoms, 18 k-points, spin-polarised): 20 s on 8 vCPUs (Intel Xeon).", "NumPy and SciPy, dipolar sum over the spin density: 55 s on 8 vCPUs (Intel Xeon).", "r²SCAN single point with force-theorem magnetic anisotropy, continued from the converged state, 2 runs (88 atoms, 18 k-points, spin-polarised): 2.5 min and 7.1 min (144-point k-mesh for the non-self-consistent bands) on 8 vCPUs (Intel Xeon).", "Together these used 87 vCPU-minutes."]}}